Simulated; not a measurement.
{"formula": "CaNiP2O7", "space_group": "P-1", "property": "surface energy and band edges", "of": {"face": "(1 0 0)", "termination": "O, with O at 0.10 Å and O at 0.48 Å beneath it as cut"}, "method": {"name": "r²SCAN+U (U = 2.4 eV on Ni) on a slab, with HSE06 for the band edges that are marked so", "program": "dft", "known_error": "Magnets with a gap are untested, and on ten faces of other crystals ionisation energies were on average 0.8 eV too low in r²SCAN and 0.4 eV off in HSE06, and up to 1.7 and 1.1 too low. No slab in those tests had a U."}, "notes": ["The slab was started in the crystal's magnetic order, and no other was tried at the face.", "The band edges are the crystal's own, and leave out the face's states in the gap.", "The moments are sizes, for each element's outermost atoms, however deep those lie. Each is within a sphere whose radius is about 0.4 of its atom's shortest bond, so a change in that bond at the face changes the value by that alone.", "The cut breaks 4.9 Ca–O (2.31 Å) and 4.9 Ni–O (2.10 Å) bonds per nm², for the two new faces together.", "With a U, the d or f electrons at a face may have several states, and no other was sought.", "The slab is bare and stoichiometric. A learned potential (PET-OMat) chose its cut and starting positions, from which r²SCAN+U relaxed it, with its middle held. A reconstruction may have been missed.", "The remaining notes are on the crystal's structure and ground state.", "In our tests on oxides of divalent Mn or Ni, the gap in r²SCAN with a U was mostly too narrow, by up to 1.8 eV.", "r²SCAN+U can choose the wrong magnetic order, or give one to a crystal that really has none."], "caution": "The crystal's structure or ground state is in some doubt; see the notes after the results.", "structure": {"cell": {"a": 6.498, "b": 6.474, "c": 6.453, "alpha": 80.73, "beta": 83.99, "gamma": 68.14}, "sites": [["Ca", "2i", 0.2562, 0.2799, 0.4102], ["Ni", "2i", 0.2179, 0.9071, 0.8596], ["P", "2i", 0.2396, 0.7896, 0.3663], ["P", "2i", 0.3409, 0.3603, 0.8889], ["O", "2i", 0.1259, 0.9612, 0.1814], ["O", "2i", 0.1092, 0.6504, 0.473], ["O", "2i", 0.1884, 0.596, 0.9135], ["O", "2i", 0.25, 0.2212, 0.783], ["O", "2i", 0.3156, 0.8988, 0.5229], ["O", "2i", 0.4522, 0.2296, 0.0914], ["O", "2i", 0.459, 0.6075, 0.2756]], "relaxed_in": "r²SCAN+U (U = 2.4 eV on Ni)", "starting_structure": "a calculated one from the Materials Project", "slab": {"atoms": 132, "thickness_A": 18.1, "surface_cell": {"a": 8.37, "b": 9.85, "gamma": 89.8}}}, "values": {"surface_energy_J_per_m2": 0.5, "ionisation_energy_eV": 7.35, "electron_affinity_eV": 3.14, "ionisation_energy_hse06_eV": 8.12, "electron_affinity_hse06_eV": 2.62, "gap_at_face_eV": 3.87, "empty_surface_states_below_conduction_bottom_eV": 0.35, "tensile_surface_stress_averaged_over_directions_N_per_m": 1.4, "outer_atoms_move_out_from_slab_middle_A": {"O": 0.04}, "moment_within_spheres_of_topmost_atoms_μB": {"Ni": 1.7}, "their_moment_within_spheres_in_the_crystal_μB": {"Ni": 1.74}}, "ground_state": {"method": "r²SCAN+U", "program": "dft", "energy_above_hull_meV_per_atom": 6, "magnetic_order": "antiferromagnetic"}, "notes_on_the_results": {"notes": ["The remaining notes are on the crystal's structure and ground state.", "The crystal's relaxation moved far from the starting structure."]}, "run_times": {"this_property": ["The learned potential PET-OMat, first guess at the structure, which DFT may not use (44 atoms): 19 s on 4 vCPUs (AMD EPYC).", "The learned potential PET-OMat, screening and relaxations of candidate slabs, 4 runs: from 4.0 min (at most 96 atoms, 1 face) to 17 min (at most 200 atoms, 9 faces) on 16 vCPUs (AMD EPYC), summing to 35 min.", "r²SCAN+U relaxation in a fixed cell, 6 runs (spin-polarised, cell with vacuum): from 68 s (88 atoms, 4 k-points, 6 steps) to 5.1 min (220 atoms, 4 k-points, 6 steps) on 16 vCPUs (AMD EPYC), summing to 17 min.", "r²SCAN+U single point, 12 runs (spin-polarised): from 29 s (88 atoms, 2 k-points, cell with vacuum) to 4.9 min (220 atoms, 6 k-points, cell with vacuum) on 16 vCPUs (AMD EPYC), summing to 18 min.", "r²SCAN+U single point with band energies, 5 runs (spin-polarised): from 16 s (44 atoms, 12 k-points, bands at 1 k-point) to 11 min (220 atoms, 6 k-points, bands at 14 k-points, cell with vacuum) on 16 vCPUs (AMD EPYC), summing to 21 min.", "HSE06 single point with band energies (44 atoms, 12 k-points, bands at 3 k-points, spin-polarised): 90 s on 16 vCPUs (AMD EPYC).", "HSE06 single point, 3 runs (spin-polarised, cell with vacuum): from 3.2 min (88 atoms, 2 k-points) to 13 min (132 atoms, 4 k-points) on 16 vCPUs (AMD EPYC), summing to 22 min.", "Together these used 30 vCPU-hours.", "These runs were for 3 cuts of its faces together."]}}